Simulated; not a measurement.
{"formula": "Tl2CdSnS4", "space_group": "I-42m", "property": "spin–orbit splittings at the band edges", "method": {"name": "r²SCAN with spin–orbit coupling", "program": "dft", "known_error": "In our tests on 11 semiconductors with no atom heavier than tellurium, r²SCAN's split-off energies were typically 5% under the measured ones (in Carrier and Wei, arXiv:cond-mat/0403409), while its gaps are usually too narrow, and its spin splittings have had only one test against measurement (Sakano et al., arXiv:1205.3005)."}, "notes": ["The bands, and so the gap, were made self-consistent with spin–orbit coupling, with no atom moved.", "Coordinates of k are in the reciprocal axes of the conventional cell.", "The remaining notes are on the crystal's structure and ground state.", "Without spin–orbit coupling, a narrow gap in r²SCAN+rVV10 of a compound of Sb, Te, Hg or Tl can be too wide as well as too narrow.", "With spin–orbit coupling a gap in r²SCAN+rVV10 is usually too narrow, so it needn't be nearer the real one than the gap without."], "structure": {"cell": {"a": 7.781, "c": 6.697}, "sites": [["Tl", "4c", 0, 0.5, 0], ["Cd", "2a", 0, 0, 0], ["Sn", "2b", 0, 0, 0.5], ["S", "8i", 0.1687, 0.1687, 0.2688]], "relaxed_in": "r²SCAN+rVV10", "starting_structure": "a calculated one, made by putting other elements into a structure from the Materials Project or the Crystallography Open Database and relaxing it with the learned potential PET-OMat"}, "values": {"r²SCAN_gap_without_the_coupling_eV": 1.21, "r²SCAN_gap_with_the_coupling_eV": 0.97, "valence_top_at": "zone-boundary point k = (1, 0, 0)", "conduction_bottom_at": "zone-boundary point k = (1, 0, 0)", "valence_spin_splitting_meV": 0, "valence_spin_splitting_coefficient_α_eV_Å": "under 0.05", "conduction_spin_splitting_meV": 0, "conduction_spin_splitting_coefficient_α_eV_Å": 0.07}, "ground_state": {"method": "r²SCAN+rVV10", "program": "dft", "energy_above_hull_meV_per_atom": 7, "magnetic_order": "none"}, "notes_on_the_results": {"notes": ["Without the coupling, neither edge is a threefold level that lies clear of the other bands, so no split-off energy is given.", "Spins at the valence edge: the band's two branches lie within 1 meV of each other. Near the zone-boundary point k = (1, 0, 0) they have no splitting that is linear in k, or one with a coefficient under 0.05 eV Å.", "Spins at the conduction edge: the band's two branches lie within 1 meV of each other. Near the zone-boundary point k = (1, 0, 0) they part by 2αk, with a linear coefficient α of 0.07 eV Å across [0 0 1] and next to nothing along it. The spins turn the opposite way to k as k goes round the point, in Dresselhaus's pattern. Their component along any one axis makes up at most 50% of their squared length, with each direction of k weighted by its splitting squared. Rashba's pattern makes up 0% of the spins' squared length, with the same weights."]}, "run_times": {"this_property": ["r²SCAN single point, 2 runs (8 atoms): 5 s (45 k-points) and 11 s (192 k-points) on 4 vCPUs (Intel Xeon).", "r²SCAN single point with band energies, 2 runs (8 atoms, 45 k-points): 6 s (bands at 3 k-points) and 11 s (bands at 36 k-points) on 4 vCPUs.", "r²SCAN+SOC single point with band energies (8 atoms, 45 k-points, with a search for the band edges over many further k-points): 22 s on 16 vCPUs (Intel Xeon).", "Together these used 8.1 vCPU-minutes."]}}